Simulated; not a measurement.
{"material": "amorphous SiO₂/largely crystalline HfO₂ with an oxide layer of 75% B and 25% In", "family": "dipole layers between amorphous silica and largely crystalline hafnia", "design": {"dopant": "B", "codopant": "In", "share": 25}, "added_cations_1e14_per_cm2": {"B": 5.44, "In": 1.81}, "method": "Learned potentials made this structure. NEP89 quenched the two films, and PET-MAD relaxed them, and then, with every mass set to 25 u, melted the middle of the stack at 5000 K, held it at 3200 K for 4.5 ps, cooled it to 1400 K in 9 ps and then to 100 K, and relaxed it. r²SCAN at 500 eV (PAW, Γ point, dipole correction) then relaxed it for up to 12 steps, towards 0.12 eV/Å. Atoms tagged 0 stayed where the potentials put them, and those tagged 2 moved as one body. The undoped stacks' and crystalline oxides' values were calculated beforehand in the DFT code, with the same PAW files. A threshold shift is the vacuum step of a blank, which is the same stack with a layer of HfO₂, less this stack's.", "check_against_measurements": "This method missed its check: for six elements, differences between mean shifts were 0.32 V off, where 0.25 was allowed and predicting no change gives 0.44. That supports a large change's direction, and not its size. The other quantities are unchecked. No measured shift was compared for B. No measured shift was compared for In.", "limits": "There is no silicon channel, gate metal or fixed charge, and the layer was put at the interface by hand. The potentials have no explicit long-range electrostatics. PET-MAD's energies favour large dipoles more than r²SCAN's do, so it probably exaggerates differences between layers. The slab's free faces can set its gap. The melt's height is fixed by an assumed volume for each oxide, which the added thickness mostly repeats.", "note": "This is one small glass. Its step scatters from glass to glass by 0.6 to 1.2 V, depending on the layer, so only the mean of many is a prediction. A state's shares are as the DFT code divides it among the atoms, and another division would give other shares.", "zero_of_the_shifts": "The blank only adds HfO₂ to HfO₂, which should shift nothing, yet its vacuum step lies 0.26 ± 0.05 V from that of the stack with no layer, for an unknown cause. So the zero of these shifts is unsure by about that much, and those from the blank were mostly more negative than the measured ones. This layer's mean shift is negative from the blank and positive from the stack with no layer, so the calculation doesn't show which way it moves a threshold.", "threshold_shift_of_all_cells_V": {"mean": -0.153, "standard_error": 0.076, "cells": 126, "mean_from_the_stack_with_no_layer": 0.111}, "r2SCAN": {"vacuum_step_hafnia_less_silica_eV": -2.23, "slab_gap_eV": 3.183, "highest_filled_state_shares": {"O": 0.94, "Si": 0.01, "Hf": 0.02, "B": 0.02, "In": 0.02}, "lowest_empty_state_shares": {"O": 0.39, "Si": 0.0, "Hf": 0.61, "B": 0.0, "In": 0.0}, "threshold_shift_V": 0.59, "largest_force_left_eV_per_angstrom": 0.094, "dopants": {"B": {"effective_coordination_number": 2.97, "oxygen_bond_angstrom": 1.377, "share_of_its_oxygens_on_Si": 0.31, "share_of_its_oxygens_on_Hf": 0.44}, "In": {"effective_coordination_number": 4.89, "oxygen_bond_angstrom": 2.13, "share_of_its_oxygens_on_Si": 0.56, "share_of_its_oxygens_on_Hf": 0.22}}, "Si_O_Si_bridges": 44, "oxygens_on_one_Si": 8, "O_O_bonds": 0}, "HSE06_on_that_structure": {"vacuum_step_hafnia_less_silica_eV": -2.415, "slab_gap_eV": 4.231}, "structure_from_the_learned_potentials": {"cell_angstrom": [10.5, 10.5, 28.0], "elements": "O O Si O Si O Si O O O O Si O Si O O Si O O O O O O Si O O O O Si O O O Si Si Si O O Si O O Si O Si O O Si Si O O Si O Si Si O Si Si O O O O O O O O O O O Si O O Si Si O O Hf Hf O O O Hf Hf O O O O Hf Hf O Hf O Hf Hf O O O O O O O Hf Hf O O O O O O O O O Hf Hf O O O Hf Hf O O Hf O Hf O O O O Hf O Hf Hf O Hf Hf O O O O O Hf O Hf O O O B O O O B O B B B In O O O O B O O O O In", "tags": "00001100111011010101000000110000100001011011001110101111010001100100101011122122111212212221211121221111211112211212122221222111222112221212122111111111111111111111", "positions_angstrom": [[2.664, 7.051, 7.337], [5.564, 3.476, 7.809], [6.219, 0.589, 6.839], [2.446, 10.055, 8.749], [4.041, 3.342, 11.687], [7.64, 10.342, 10.462], [6.163, 3.412, 6.308], [1.375, 8.033, 5.304], [7.868, 8.585, 12.498], [6.52, 6.648, 9.871], [9.332, 6.477, 12.616], [8.824, 4.387, 7.126], [5.144, 6.462, 12.284], [7.085, 3.552, 11.78], [7.292, 1.156, 7.951], [0.274, 5.242, 10.804], [5.41, 6.345, 5.815], [4.038, 7.024, 9.771], [6.736, 7.254, 5.505], [1.332, 8.137, 10.066], [0.376, 8.959, 7.556], [8.032, 5.595, 7.806], [9.531, 3.603, 8.366], [0.558, 3.048, 8.388], [3.46, 4.846, 8.387], [6.916, 9.828, 6.104], [5.499, 3.864, 12.256], [7.234, 2.398, 10.624], [0.179, 8.973, 5.957], [4.008, 6.889, 5.121], [3.392, 2.081, 8.409], [5.607, 4.732, 5.491], [1.121, 3.938, 11.244], [7.649, 8.38, 6.296], [3.836, 6.4, 8.264], [9.908, 4.815, 5.986], [5.872, 1.86, 5.842], [9.282, 8.023, 13.049], [5.21, 6.528, 7.413], [9.016, 6.846, 9.95], [1.034, 9.262, 11.276], [7.77, 8.082, 7.906], [5.299, 7.137, 10.814], [8.037, 4.73, 11.18], [9.162, 8.438, 5.658], [3.307, 0.58, 7.786], [7.805, 6.789, 8.884], [0.018, 8.821, 12.38], [2.387, 9.714, 12.029], [0.934, 4.253, 5.88], [3.683, 1.928, 12.319], [4.21, 3.451, 8.672], [6.858, 1.093, 9.675], [5.311, 0.751, 9.946], [1.026, 9.327, 8.965], [6.936, 9.577, 11.703], [0.987, 2.714, 5.258], [4.581, 3.407, 10.182], [1.383, 4.032, 7.409], [1.86, 5.415, 5.247], [4.829, 0.07, 7.535], [1.141, 3.003, 9.891], [0.333, 10.272, 10.138], [2.594, 0.757, 6.331], [7.766, 3.491, 6.327], [0.235, 3.397, 12.469], [0.278, 0.039, 5.451], [2.464, 6.873, 5.717], [5.578, 8.74, 11.176], [0.528, 1.597, 7.64], [9.288, 5.771, 11.161], [1.073, 1.298, 6.11], [4.246, 10.2, 13.86], [2.658, 6.793, 18.868], [9.494, 5.079, 18.698], [2.629, 8.646, 22.459], [1.159, 8.649, 21.065], [6.903, 3.582, 15.569], [9.13, 8.657, 20.858], [2.631, 1.644, 22.458], [1.347, 6.928, 17.162], [10.004, 10.369, 19.096], [5.524, 5.168, 17.387], [1.484, 10.397, 22.879], [10.381, 3.359, 19.318], [2.63, 5.142, 22.456], [0.047, 3.395, 21.343], [2.654, 3.449, 18.248], [7.884, 5.148, 22.443], [3.928, 6.895, 22.829], [5.293, 6.896, 21.353], [3.649, 1.698, 18.704], [3.927, 10.395, 22.834], [7.426, 1.296, 17.8], [2.405, 0.089, 18.881], [7.596, 3.328, 13.327], [9.13, 1.646, 20.861], [4.945, 1.689, 17.159], [1.162, 5.145, 21.06], [5.291, 10.396, 21.355], [3.795, 5.122, 18.593], [0.992, 1.329, 13.202], [4.999, 10.393, 19.121], [0.367, 5.02, 17.201], [3.876, 8.65, 20.873], [6.224, 10.422, 15.215], [1.056, 7.357, 15.246], [5.066, 3.356, 19.204], [9.473, 8.32, 14.619], [6.406, 8.647, 21.059], [5.294, 3.395, 21.352], [1.006, 10.354, 17.311], [10.427, 6.877, 19.22], [6.408, 1.644, 21.066], [8.053, 3.672, 18.367], [0.049, 6.896, 21.341], [3.611, 8.724, 18.743], [9.181, 6.9, 22.811], [6.737, 10.394, 22.877], [7.883, 8.648, 22.444], [9.134, 5.148, 20.858], [6.243, 7.071, 17.622], [1.483, 3.396, 22.879], [9.179, 10.399, 22.821], [3.88, 1.643, 20.872], [8.069, 6.555, 18.271], [9.09, 8.444, 18.735], [4.957, 8.585, 17.158], [7.885, 1.645, 22.449], [0.045, 10.399, 21.346], [3.928, 3.392, 22.828], [6.062, 10.4, 17.188], [9.145, 1.811, 18.723], [6.408, 5.148, 21.058], [6.738, 3.4, 22.874], [1.486, 6.894, 22.874], [5.168, 6.995, 19.234], [9.178, 3.398, 22.814], [1.353, 3.143, 16.413], [3.88, 5.142, 20.872], [6.355, 3.209, 17.397], [1.162, 1.647, 21.064], [6.739, 6.898, 22.872], [0.808, 9.758, 15.273], [0.52, 2.541, 13.51], [3.121, 5.861, 16.58], [10.452, 1.695, 17.267], [2.281, 1.244, 16.373], [6.991, 4.09, 14.308], [6.258, 0.102, 12.792], [5.26, 5.777, 13.516], [5.577, 10.417, 14.038], [0.284, 8.465, 15.075], [2.34, 0.325, 14.249], [2.325, 8.743, 17.249], [2.666, 4.249, 11.71], [6.491, 5.382, 14.035], [2.901, 3.905, 15.332], [3.42, 5.143, 15.378], [0.336, 2.979, 14.797], [7.382, 8.943, 17.827], [10.332, 8.533, 17.258], [4.155, 5.711, 14.352], [4.158, 0.114, 11.515]]}, "structure_after_r2SCAN": {"cell_angstrom": [10.5, 10.5, 28.0], "elements": "O O Si O Si O Si O O O O Si O Si O O Si O O O O O O Si O O O O Si O O O Si Si Si O O Si O O Si O Si O O Si Si O O Si O Si Si O Si Si O O O O O O O O O O O Si O O Si Si O O Hf Hf O O O Hf Hf O O O O Hf Hf O Hf O Hf Hf O O O O O O O Hf Hf O O O O O O O O O Hf Hf O O O Hf Hf O O Hf O Hf O O O O Hf O Hf Hf O Hf Hf O O O O O Hf O Hf O O O B O O O B O B B B In O O O O B O O O O In", "tags": "00001100111011010101000000110000100001011011001110101111010001100100101011122122111212212221211121221111211112211212122221222111222112221212122111111111111111111111", "positions_angstrom": [[2.664, 7.051, 7.337], [5.564, 3.476, 7.809], [6.219, 0.589, 6.839], [2.446, 10.055, 8.749], [4.088, 3.281, 11.685], [7.733, 10.276, 10.347], [6.163, 3.412, 6.308], [1.375, 8.033, 5.304], [7.996, 8.56, 12.473], [6.571, 6.61, 9.81], [9.362, 6.383, 12.565], [8.824, 4.387, 7.126], [5.349, 6.376, 12.186], [7.174, 3.496, 11.666], [7.292, 1.156, 7.951], [0.34, 5.231, 10.741], [5.41, 6.345, 5.815], [4.082, 7.028, 9.768], [6.736, 7.254, 5.505], [1.397, 8.103, 10.02], [0.376, 8.959, 7.556], [8.032, 5.595, 7.806], [9.531, 3.603, 8.366], [0.558, 3.048, 8.388], [3.46, 4.846, 8.387], [6.916, 9.828, 6.104], [5.59, 3.743, 12.248], [7.323, 2.347, 10.536], [0.179, 8.973, 5.957], [4.008, 6.889, 5.121], [3.392, 2.081, 8.409], [5.607, 4.732, 5.491], [1.173, 3.923, 11.207], [7.649, 8.38, 6.296], [3.836, 6.4, 8.264], [9.908, 4.815, 5.986], [5.872, 1.86, 5.842], [9.382, 7.923, 13.011], [5.21, 6.528, 7.413], [9.077, 6.856, 9.919], [1.087, 9.207, 11.228], [7.77, 8.082, 7.906], [5.384, 7.112, 10.753], [8.079, 4.703, 11.043], [9.162, 8.438, 5.658], [3.307, 0.58, 7.786], [7.856, 6.791, 8.86], [0.134, 8.679, 12.367], [2.453, 9.709, 11.936], [0.934, 4.253, 5.88], [3.699, 1.837, 12.256], [4.21, 3.451, 8.672], [6.93, 1.045, 9.618], [5.381, 0.738, 9.895], [1.041, 9.303, 8.954], [7.08, 9.539, 11.618], [0.987, 2.714, 5.258], [4.607, 3.41, 10.18], [1.383, 4.032, 7.409], [1.86, 5.415, 5.247], [4.829, 0.07, 7.535], [1.186, 2.98, 9.868], [0.323, 10.204, 10.138], [2.594, 0.757, 6.331], [7.766, 3.491, 6.327], [0.243, 3.361, 12.384], [0.278, 0.039, 5.451], [2.464, 6.873, 5.717], [5.695, 8.703, 11.14], [0.528, 1.597, 7.64], [9.342, 5.732, 11.082], [1.073, 1.298, 6.11], [4.417, 10.117, 13.674], [3.082, 6.647, 18.669], [9.877, 4.904, 18.469], [3.08, 8.478, 22.211], [1.609, 8.48, 20.818], [7.367, 3.55, 15.426], [9.58, 8.489, 20.61], [3.081, 1.476, 22.21], [1.701, 6.766, 16.97], [10.43, 10.2, 18.867], [5.893, 5.009, 17.164], [1.934, 10.229, 22.632], [10.8, 3.188, 19.076], [3.08, 4.974, 22.208], [0.497, 3.227, 21.095], [3.073, 3.268, 18.027], [8.334, 4.979, 22.195], [4.378, 6.726, 22.581], [5.743, 6.728, 21.105], [4.086, 1.553, 18.493], [4.377, 10.227, 22.586], [7.842, 1.138, 17.533], [2.852, -0.05, 18.573], [7.802, 3.249, 13.156], [9.58, 1.478, 20.613], [5.346, 1.538, 16.94], [1.612, 4.976, 20.812], [5.741, 10.228, 21.108], [4.197, 4.967, 18.365], [0.879, 1.219, 13.09], [5.439, 10.228, 18.891], [0.743, 4.849, 17.0], [4.326, 8.482, 20.625], [6.426, 10.268, 15.016], [1.281, 7.144, 15.074], [5.498, 3.2, 18.981], [9.654, 8.134, 14.585], [6.856, 8.479, 20.812], [5.744, 3.227, 21.105], [1.41, 10.194, 17.02], [10.847, 6.713, 18.966], [6.858, 1.476, 20.818], [8.448, 3.491, 18.189], [0.499, 6.728, 21.094], [4.023, 8.552, 18.487], [9.631, 6.731, 22.563], [7.188, 10.226, 22.63], [8.333, 8.479, 22.197], [9.584, 4.98, 20.61], [6.658, 6.898, 17.358], [1.933, 3.228, 22.632], [9.629, 10.231, 22.573], [4.33, 1.475, 20.624], [8.476, 6.394, 18.035], [9.482, 8.283, 18.499], [5.355, 8.406, 16.93], [8.335, 1.477, 22.201], [0.495, 10.231, 21.098], [4.378, 3.223, 22.581], [6.463, 10.238, 16.975], [9.552, 1.634, 18.489], [6.858, 4.979, 20.811], [7.189, 3.231, 22.626], [1.936, 6.725, 22.626], [5.613, 6.83, 18.992], [9.628, 3.23, 22.566], [1.678, 3.019, 16.205], [4.33, 4.974, 20.625], [6.768, 3.048, 17.193], [1.612, 1.479, 20.816], [7.19, 6.73, 22.625], [1.092, 9.548, 15.044], [0.537, 2.474, 13.396], [3.43, 5.646, 16.407], [10.844, 1.526, 17.047], [2.573, 1.095, 16.0], [7.304, 4.039, 14.16], [6.429, 0.123, 12.65], [5.508, 5.664, 13.376], [5.741, 10.341, 13.861], [0.518, 8.268, 14.938], [2.461, 0.317, 13.931], [2.712, 8.556, 17.01], [2.71, 4.189, 11.728], [6.753, 5.31, 13.907], [3.21, 3.725, 15.078], [3.708, 4.966, 15.186], [0.528, 2.963, 14.681], [7.783, 8.774, 17.584], [10.711, 8.385, 17.036], [4.422, 5.602, 14.212], [4.273, 0.032, 11.415]]}, "run_times": ["melt and quench of 2 cells with the learned potential PET-MAD, 64 runs (164 atoms): 2,029 to 5,369 s each on 4 vCPUs (AMD EPYC, Intel Xeon).", "r²SCAN relaxation, 127 runs (164 atoms): 110 to 740 s each on 16 vCPUs (AMD EPYC, Intel Xeon).", "HSE06 single point, 4 runs (164 atoms): 589 to 679 s each on 16 vCPUs (AMD EPYC)."]}